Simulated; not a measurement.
{"series": "Zn(acac)* → Zn* + acac* (acac is acetylacetonate, C5H7O2), on the clean faces of conductors", "what_changes": "the face", "about": "These values are gathered from the members' own records, and the series may have further members that aren't given here. A pair of members is compared in the methods that have both. The methods disagree on it if two put it in opposite orders, each by more than any stated margin, and it's otherwise too close to tell if one is within that margin. Signs are counted likewise. A percentage is null where the mean size is within the margin. Agreement between methods doesn't show that they're right.", "quantities": [{"quantity": "the reaction's energy, in eV", "methods_and_checks": ["Plane-wave PAW DFT. rev-vdW-DF2 made the structures and vibrations, from starts that learned potentials proposed, and r²SCAN+rVV10, optB88-vdW and RPBE are single points on those structures. optB88-vdW is close kin to rev-vdW-DF2, so their agreement shows little, and RPBE has no dispersion, so it binds large fragments too weakly. A star marks what is adsorbed. Each fragment is alone in its cell on a clean face, where a film that grows is crowded and rough. Energies are electronic, with no zero-point energy unless they say so. Against 9 binding energies of H, O and small molecules on Ru, Rh and Ir, derived from measurements, the mean absolute error was 0.33 eV (29% of the mean size) in rev-vdW-DF2, 0.49 (43%) in r²SCAN+rVV10, 0.33 (29%) in optB88-vdW and 0.29 (25%) in RPBE. In rev-vdW-DF2, all of them were too strong. RPBE's error is mostly that of NH₃ and two alkanes, which it binds too weakly or not at all. In rev-vdW-DF2, 7 differences between them of over 0.2 eV (0.61 on average) were 25% off, and 100% had the right sign. So rev-vdW-DF2 missed our pass mark (0.2 eV and 25%, with differences under 50% off and 85% right in sign). Trends between faces are barely tested. No measured case had a halogen, a precursor or a large ligand, or was on Mo or a compound. In all 26 whole reactions that were checked against tabulated enthalpies (of metal halides, carbonyls and RuO₄), all four methods put the way from the gaseous precursor to the film too far uphill, by a mean 1.6 to 1.9 eV a molecule (47% to 57% of the mean size). Their spread doesn't show this error, and how it's shared among the steps is unknown."], "members": [{"member": "Co(0001)", "rev-vdW-DF2": -0.17, "r²SCAN+rVV10": -0.12, "optB88-vdW": -0.03, "RPBE": 0.96}, {"member": "Cu(111)", "rev-vdW-DF2": 0.8, "r²SCAN+rVV10": 0.8, "optB88-vdW": 0.77, "RPBE": 1.34}, {"member": "Ir(111)", "rev-vdW-DF2": 0.21, "r²SCAN+rVV10": 0.34, "optB88-vdW": 0.25, "RPBE": 0.24}, {"member": "Ni(111)", "rev-vdW-DF2": 0.05, "r²SCAN+rVV10": -0.04, "optB88-vdW": 0.18, "RPBE": 1.12}, {"member": "Pt(111)", "rev-vdW-DF2": 0.77, "r²SCAN+rVV10": 0.86, "optB88-vdW": 0.89, "RPBE": 1.06}, {"member": "Rh(111)", "rev-vdW-DF2": 0.03, "r²SCAN+rVV10": 0.13, "optB88-vdW": 0.08, "RPBE": 0.26}, {"member": "Ru(0001)", "rev-vdW-DF2": -0.33, "r²SCAN+rVV10": -0.04, "optB88-vdW": -0.37, "RPBE": -0.46}], "agreement": {"margin": 0.05, "all methods but RPBE": {"on_each_member's_sign": {"agree": 3, "disagree": 0, "too_close_to_tell": 4}, "on_each_pair's_order": {"agree": 17, "disagree": 2, "too_close_to_tell": 2}}, "all methods": {"on_each_member's_sign": {"agree": 3, "disagree": 1, "too_close_to_tell": 3}, "on_each_pair's_order": {"agree": 12, "disagree": 7, "too_close_to_tell": 2}}, "r²SCAN+rVV10 against rev-vdW-DF2": {"on_each_member's_sign": {"agree": 4, "disagree": 0, "too_close_to_tell": 3}, "on_each_pair's_order": {"agree": 17, "disagree": 1, "too_close_to_tell": 3}, "mean_difference": 0.0814, "mean_absolute_difference_as_percent_of_the_mean_size": 31.8, "mean_absolute_difference_in_changes_between_members_as_percent_of_their_mean_size": 26.6}, "optB88-vdW against rev-vdW-DF2": {"on_each_member's_sign": {"agree": 4, "disagree": 0, "too_close_to_tell": 3}, "on_each_pair's_order": {"agree": 19, "disagree": 0, "too_close_to_tell": 2}, "mean_difference": 0.0586, "mean_absolute_difference_as_percent_of_the_mean_size": 23.3, "mean_absolute_difference_in_changes_between_members_as_percent_of_their_mean_size": 17.2}, "RPBE against rev-vdW-DF2": {"on_each_member's_sign": {"agree": 4, "disagree": 1, "too_close_to_tell": 2}, "on_each_pair's_order": {"agree": 14, "disagree": 4, "too_close_to_tell": 3}, "mean_difference": 0.451, "mean_absolute_difference_as_percent_of_the_mean_size": 144.9, "mean_absolute_difference_in_changes_between_members_as_percent_of_their_mean_size": 113.2}}}, {"quantity": "the barrier, as the rise from the reactants to the highest of them, the top and the products, in eV", "methods_and_checks": ["Plane-wave PAW DFT. rev-vdW-DF2 made the structures and vibrations, from starts that learned potentials proposed, and r²SCAN+rVV10, optB88-vdW and RPBE are single points on those structures. optB88-vdW is close kin to rev-vdW-DF2, so their agreement shows little, and RPBE has no dispersion, so it binds large fragments too weakly. A star marks what is adsorbed. Each fragment is alone in its cell on a clean face, where a film that grows is crowded and rough. Energies are electronic, with no zero-point energy unless they say so. Against 15 barriers of small molecules on Ru, Rh, Ir and NiAl, derived from measurements (three are those of functionals that match molecular beams, one of them RPBE), the mean absolute error was 0.41 eV (46% of the mean size) in rev-vdW-DF2, 0.50 (55%) in r²SCAN+rVV10, 0.35 (39%) in optB88-vdW and 0.16 (18%) in RPBE. On average rev-vdW-DF2 put the 7 from the gas 0.56 eV (77%) too low, the 5 splittings on the surface 0.29 eV (31%) too low and the 3 recombinations 0.28 eV (22%) too high. In rev-vdW-DF2, 29 differences between them of over 0.2 eV (0.87 on average) were 58% off, and 86% had the right sign. So rev-vdW-DF2 missed our pass mark (0.2 eV and 25%, with differences under 50% off and 85% right in sign). RPBE met it. Trends between faces are barely tested. No measured case had a halogen, a precursor or a large ligand, or was on Mo or a silicide. In all 26 whole reactions that were checked against tabulated enthalpies (of metal halides, carbonyls and RuO₄), all four methods put the way from the gaseous precursor to the film too far uphill, by a mean 1.6 to 1.9 eV a molecule (47% to 57% of the mean size). Their spread doesn't show this error, and how it's shared among the steps is unknown."], "members": [{"member": "Co(0001)", "note": "The saddle's mode hardly changes the reacting Zn–O distance, so it's mainly another motion, such as a turn, a slide or an approach to the slab.", "rev-vdW-DF2": 0.35, "r²SCAN+rVV10": 0.54, "optB88-vdW": 0.45, "RPBE": 1.46}, {"member": "Cu(111)", "rev-vdW-DF2": 0.88, "r²SCAN+rVV10": 0.96, "optB88-vdW": 0.82, "RPBE": 1.46}, {"member": "Ir(111)", "rev-vdW-DF2": 0.64, "r²SCAN+rVV10": 0.76, "optB88-vdW": 0.61, "RPBE": 0.65}, {"member": "Ni(111)", "rev-vdW-DF2": 0.42, "r²SCAN+rVV10": 0.36, "optB88-vdW": 0.52, "RPBE": 1.48}, {"member": "Pt(111)", "rev-vdW-DF2": 1.03, "r²SCAN+rVV10": 1.18, "optB88-vdW": 1.06, "RPBE": 1.15}, {"member": "Rh(111)", "rev-vdW-DF2": 0.36, "r²SCAN+rVV10": 0.49, "optB88-vdW": 0.43, "RPBE": 0.6}, {"member": "Ru(0001)", "note": "On a rigid slab the saddle has no imaginary mode, so its lowest one is left out of the rates.", "rev-vdW-DF2": 0.1, "r²SCAN+rVV10": 0.39, "optB88-vdW": 0.03, "RPBE": 0.03}], "agreement": {"margin": 0.05, "all methods but RPBE": {"on_each_member's_sign": {"agree": 6, "disagree": 0, "too_close_to_tell": 1}, "on_each_pair's_order": {"agree": 17, "disagree": 2, "too_close_to_tell": 2}}, "all methods": {"on_each_member's_sign": {"agree": 6, "disagree": 0, "too_close_to_tell": 1}, "on_each_pair's_order": {"agree": 9, "disagree": 7, "too_close_to_tell": 5}}, "r²SCAN+rVV10 against rev-vdW-DF2": {"on_each_member's_sign": {"agree": 7, "disagree": 0}, "on_each_pair's_order": {"agree": 17, "disagree": 2, "too_close_to_tell": 2}, "mean_difference": 0.129, "mean_absolute_difference_as_percent_of_the_mean_size": 27.0, "mean_absolute_difference_in_changes_between_members_as_percent_of_their_mean_size": 31.5}, "optB88-vdW against rev-vdW-DF2": {"on_each_member's_sign": {"agree": 6, "disagree": 0, "too_close_to_tell": 1}, "on_each_pair's_order": {"agree": 20, "disagree": 0, "too_close_to_tell": 1}, "mean_difference": 0.02, "mean_absolute_difference_as_percent_of_the_mean_size": 12.2, "mean_absolute_difference_in_changes_between_members_as_percent_of_their_mean_size": 22.5}, "RPBE against rev-vdW-DF2": {"on_each_member's_sign": {"agree": 6, "disagree": 0, "too_close_to_tell": 1}, "on_each_pair's_order": {"agree": 11, "disagree": 5, "too_close_to_tell": 5}, "mean_difference": 0.436, "mean_absolute_difference_as_percent_of_the_mean_size": 84.4, "mean_absolute_difference_in_changes_between_members_as_percent_of_their_mean_size": 147.7}}}]}